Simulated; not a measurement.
{"material": "amorphous SiO₂/largely crystalline HfO₂ with an oxide layer of 50% V and 50% Y, at 3.6×10¹⁴ cations/cm²", "family": "thinner and thicker dipole layers between amorphous silica and largely crystalline hafnia", "design": {"dopant": "V", "codopant": "Y", "share": 50, "cations": 4}, "added_cations_1e14_per_cm2": {"V": 1.81, "Y": 1.81}, "method": "Learned potentials made this structure. NEP89 quenched the two films, and PET-MAD relaxed them, and then, with every mass set to 25 u, melted the middle of the stack at 5000 K, held it at 3200 K for 4.5 ps, cooled it to 1400 K in 9 ps and then to 100 K, and relaxed it. r²SCAN at 500 eV (PAW, Γ point, dipole correction) then relaxed it for up to 12 steps, towards 0.12 eV/Å. Atoms tagged 0 stayed where the potentials put them, and those tagged 2 moved as one body. The undoped stacks' and crystalline oxides' values were calculated beforehand in the DFT code, with the same PAW files. A threshold shift is the vacuum step of a blank, which is the same stack with a layer of HfO₂, less this stack's. The blank's layer has as many cations as this one. What HSE06 adds to the blank is taken from a blank with eight. No cell was tested for whether bonds still join the silica to the hafnia.", "check_against_measurements": "At this dose the method failed its check. With La, Al and Y, mean shifts from the blank were 0.165 V off, where predicting no shift gives 0.166, though the three came out in the measured order. From the stack with no layer, which wasn't the check's zero, they were 0.05 V off. The measured values were interpolated or scaled from other doses, and the other elements and quantities are unchecked at this one. No measured shift was compared for V. Measured with Y alone, in other stacks: −0.14 V for 0.1 nm of its oxide, and −0.22 V for 0.7 nm (Zheng et al., IEEE Transactions on Electron Devices, 2022).", "limits": "There is no silicon channel, gate metal or fixed charge, and the layer was put at the interface by hand. The potentials have no explicit long-range electrostatics. PET-MAD's energies favour large dipoles more than r²SCAN's do, so it probably exaggerates differences between layers. The slab's free faces can set its gap. The melt's height is fixed by an assumed volume for each oxide, which the added thickness mostly repeats.", "note": "This is one small glass. Its step scatters from glass to glass by 0.6 to 1.2 V, depending on the layer, so only the mean of many is a prediction. A state's shares are as the DFT code divides it among the atoms, and another division would give other shares.", "zero_of_the_shifts": "The blank only adds HfO₂ to HfO₂, which should shift nothing, yet its vacuum step lies 0.21 ± 0.05 V from that of the stack with no layer, for an unknown cause. So the zero of these shifts is unsure by about that much, and those from the blank were mostly more negative than the measured ones. This layer's mean shift is negative from the blank and positive from the stack with no layer, so the calculation doesn't show which way it moves a threshold.", "threshold_shift_of_all_cells_V": {"mean": -0.202, "standard_error": 0.075, "cells": 128, "mean_from_the_stack_with_no_layer": 0.011}, "r2SCAN": {"vacuum_step_hafnia_less_silica_eV": -1.238, "slab_gap_eV": 2.675, "highest_filled_state_shares": {"O": 0.95, "Si": 0.0, "Hf": 0.05, "V": 0.0, "Y": 0.0}, "lowest_empty_state_shares": {"O": 0.28, "Si": 0.0, "Hf": 0.02, "V": 0.69, "Y": 0.01}, "threshold_shift_V": -0.173, "largest_force_left_eV_per_angstrom": 0.118, "dopants": {"V": {"effective_coordination_number": 3.73, "oxygen_bond_angstrom": 1.71, "share_of_its_oxygens_on_Si": 0.14, "share_of_its_oxygens_on_Hf": 0.57}, "Y": {"effective_coordination_number": 5.13, "oxygen_bond_angstrom": 2.275, "share_of_its_oxygens_on_Si": 0.5, "share_of_its_oxygens_on_Hf": 0.38}}, "Si_O_Si_bridges": 44, "oxygens_on_one_Si": 9, "O_O_bonds": 0}, "structure_from_the_learned_potentials": {"cell_angstrom": [10.5, 10.5, 28.0], "elements": "O Si O Si O O Si Si O Si O Si O O O O Si O O O O Si Si O O O Si O O O O O Si O O O O Si O O O O Si O O Si Si Si O O O Si O O Si O O O O O O Si Si O O O O O Si Si Si Si O Hf O O Hf O O O Hf Hf O O O Hf O Hf O Hf O O Hf O O O O Hf O O O O O Hf Hf O O Hf Hf O O Hf Hf O Hf O O Hf O O O O O O O O Hf O Hf O Hf O O O O O O Hf O O O Hf Hf Hf O O O V O Y O O O V Y O", "tags": "001110000111110001010111100110010101011101101011111100110110000000000011112222222112121111212222121111112121222222222121111222211122121211112111111111111111", "positions_angstrom": [[10.264, 2.8, 5.346], [2.263, 7.018, 6.89], [3.983, 7.68, 18.395], [6.706, 0.227, 12.041], [4.231, 8.82, 9.864], [3.798, 2.827, 8.135], [10.419, 5.594, 7.386], [8.931, 3.667, 5.855], [3.517, 6.931, 5.887], [4.783, 0.498, 14.218], [4.189, 1.006, 9.921], [3.474, 2.452, 9.708], [7.964, 4.169, 11.501], [3.397, 1.184, 14.694], [2.628, 7.058, 8.471], [5.298, 7.05, 7.711], [6.586, 6.3, 8.303], [7.428, 9.481, 12.772], [7.691, 7.498, 8.368], [8.822, 6.593, 10.611], [1.378, 5.684, 6.707], [0.955, 1.666, 11.522], [6.738, 1.982, 16.019], [8.894, 2.429, 9.696], [0.461, 0.23, 10.905], [4.754, 1.205, 6.194], [3.985, 2.627, 6.531], [6.42, 10.2, 10.542], [1.606, 1.357, 12.954], [5.816, 10.239, 8.164], [1.142, 0.468, 5.976], [5.181, 0.461, 12.635], [9.658, 3.0, 8.416], [5.627, 10.089, 17.384], [2.437, 2.69, 5.982], [3.147, 4.623, 12.756], [10.167, 6.987, 8.162], [7.082, 5.552, 11.394], [4.069, 3.755, 10.456], [7.58, 3.328, 15.825], [7.506, 3.908, 5.068], [1.719, 8.425, 10.462], [5.105, 10.185, 9.639], [3.308, 9.922, 7.286], [10.15, 2.592, 11.85], [5.055, 7.336, 6.124], [0.656, 9.51, 9.88], [9.051, 7.421, 9.252], [6.481, 5.786, 9.841], [7.655, 1.557, 11.919], [9.64, 8.827, 9.932], [4.096, 5.016, 11.463], [1.452, 8.335, 6.382], [1.031, 9.946, 8.383], [3.074, 7.676, 9.903], [1.976, 2.286, 10.389], [5.306, 8.948, 5.9], [3.519, 6.419, 10.832], [7.417, 6.652, 12.62], [5.923, 6.235, 5.258], [10.247, 4.506, 8.568], [1.723, 9.815, 6.961], [6.281, 4.722, 5.83], [6.855, 5.044, 7.319], [4.933, 3.802, 5.902], [8.547, 2.899, 7.237], [9.44, 5.187, 6.164], [0.447, 2.175, 7.831], [0.943, 2.064, 6.261], [4.836, 10.209, 6.859], [1.748, 1.404, 14.586], [8.619, 2.708, 11.283], [3.891, 4.077, 15.466], [0.821, 9.495, 16.988], [0.66, 6.406, 22.868], [0.655, 8.847, 22.93], [9.41, 2.46, 22.507], [2.406, 6.455, 20.91], [4.156, 6.404, 22.867], [2.407, 1.207, 20.926], [2.406, 7.701, 22.499], [4.139, 3.89, 17.655], [0.47, 7.818, 13.388], [9.406, 9.18, 21.116], [9.594, 5.31, 17.197], [5.909, 2.459, 22.507], [4.257, 2.519, 19.121], [5.886, 1.169, 18.79], [5.806, 7.604, 16.641], [8.019, 4.016, 17.663], [5.904, 6.459, 20.909], [2.23, 2.735, 17.644], [0.659, 5.042, 21.391], [2.407, 3.925, 21.11], [7.658, 8.848, 22.932], [0.657, 3.604, 22.926], [7.564, 10.446, 19.306], [9.407, 7.703, 22.5], [4.219, 0.03, 19.401], [0.795, 7.812, 18.418], [7.786, 7.703, 18.374], [4.134, 6.515, 14.424], [7.672, 0.926, 16.854], [5.934, 6.587, 18.546], [4.157, 10.294, 21.408], [0.677, 0.388, 19.067], [9.41, 6.455, 20.913], [0.836, 3.902, 16.778], [7.658, 10.295, 21.41], [5.909, 3.93, 21.112], [7.658, 1.162, 22.884], [2.408, 2.457, 22.508], [0.657, 10.294, 21.408], [9.411, 3.925, 21.108], [7.66, 5.042, 21.389], [0.66, 1.16, 22.884], [4.155, 8.846, 22.928], [9.173, 1.099, 18.666], [4.158, 1.16, 22.883], [5.474, 2.314, 17.024], [4.161, 5.283, 19.244], [2.412, 5.217, 17.322], [1.449, 5.616, 14.944], [5.908, 9.184, 21.12], [7.661, 3.604, 22.922], [5.908, 1.211, 20.926], [5.906, 7.702, 22.499], [0.944, 0.25, 15.395], [7.508, 9.248, 17.023], [9.862, 2.786, 17.674], [4.157, 5.041, 21.391], [2.406, 9.18, 21.117], [7.793, 5.37, 19.249], [9.408, 1.206, 20.927], [6.0, 4.929, 17.474], [7.655, 6.407, 22.862], [2.686, 10.209, 17.425], [2.626, 1.17, 18.864], [0.638, 5.341, 19.328], [6.103, 1.296, 14.725], [4.156, 3.603, 22.924], [9.549, 6.612, 18.766], [4.164, 8.902, 16.765], [2.351, 6.502, 18.837], [4.775, 9.449, 14.773], [5.581, 5.17, 12.044], [10.307, 7.784, 15.955], [3.191, 5.166, 14.431], [7.84, 8.587, 15.249], [9.037, 8.087, 12.277], [1.219, 2.854, 15.133], [9.44, 9.884, 17.508], [7.571, 2.53, 18.931], [1.016, 7.366, 14.923], [6.212, 7.757, 14.263], [2.284, 8.259, 15.762]]}, "structure_after_r2SCAN": {"cell_angstrom": [10.5, 10.5, 28.0], "elements": "O Si O Si O O Si Si O Si O Si O O O O Si O O O O Si Si O O O Si O O O O O Si O O O O Si O O O O Si O O Si Si Si O O O Si O O Si O O O O O O Si Si O O O O O Si Si Si Si O Hf O O Hf O O O Hf Hf O O O Hf O Hf O Hf O O Hf O O O O Hf O O O O O Hf Hf O O Hf Hf O O Hf Hf O Hf O O Hf O O O O O O O O Hf O Hf O Hf O O O O O O Hf O O O Hf Hf Hf O O O V O Y O O O V Y O", "tags": "001110000111110001010111100110010101011101101011111100110110000000000011112222222112121111212222121111112121222222222121111222211122121211112111111111111111", "positions_angstrom": [[10.264, 2.8, 5.346], [2.263, 7.018, 6.89], [4.728, 7.706, 18.263], [6.953, 0.163, 11.91], [4.302, 8.839, 9.878], [3.798, 2.827, 8.135], [10.419, 5.594, 7.386], [8.931, 3.667, 5.855], [3.517, 6.931, 5.887], [5.208, 0.503, 14.096], [4.328, 1.04, 9.956], [3.634, 2.494, 9.727], [8.128, 4.139, 11.475], [3.846, 1.22, 14.549], [2.628, 7.058, 8.471], [5.298, 7.05, 7.711], [6.586, 6.3, 8.303], [7.614, 9.375, 12.607], [7.691, 7.498, 8.368], [8.803, 6.585, 10.615], [1.378, 5.684, 6.707], [1.147, 1.68, 11.495], [7.4, 1.942, 15.706], [8.981, 2.378, 9.703], [0.62, 0.244, 10.899], [4.754, 1.205, 6.194], [3.985, 2.627, 6.531], [6.597, 10.183, 10.42], [1.894, 1.373, 12.88], [5.816, 10.239, 8.164], [1.142, 0.468, 5.976], [5.441, 0.427, 12.502], [9.658, 3.0, 8.416], [6.433, 10.058, 17.148], [2.437, 2.69, 5.982], [3.47, 4.659, 12.737], [10.167, 6.987, 8.162], [7.395, 5.616, 11.331], [4.326, 3.772, 10.451], [8.237, 3.296, 15.521], [7.506, 3.908, 5.068], [1.798, 8.418, 10.462], [5.192, 10.195, 9.654], [3.308, 9.922, 7.286], [10.34, 2.596, 11.831], [5.055, 7.336, 6.124], [0.72, 9.497, 9.889], [9.056, 7.446, 9.261], [6.591, 5.721, 9.807], [7.899, 1.486, 11.9], [9.721, 8.794, 9.977], [4.369, 5.081, 11.408], [1.452, 8.335, 6.382], [1.031, 9.946, 8.383], [3.15, 7.68, 9.884], [2.131, 2.357, 10.376], [5.306, 8.948, 5.9], [3.659, 6.418, 10.77], [7.809, 6.511, 12.742], [5.923, 6.235, 5.258], [10.247, 4.506, 8.568], [1.723, 9.815, 6.961], [6.281, 4.722, 5.83], [6.855, 5.044, 7.319], [4.933, 3.802, 5.902], [8.547, 2.899, 7.237], [9.44, 5.187, 6.164], [0.447, 2.175, 7.831], [0.943, 2.064, 6.261], [4.836, 10.209, 6.859], [2.212, 1.444, 14.476], [8.799, 2.691, 11.286], [4.582, 3.989, 15.237], [1.506, 9.534, 16.899], [1.396, 6.409, 22.588], [1.391, 8.851, 22.649], [10.145, 2.463, 22.226], [3.142, 6.458, 20.629], [4.891, 6.408, 22.586], [3.143, 1.211, 20.645], [3.142, 7.704, 22.218], [4.862, 3.883, 17.393], [0.941, 7.836, 13.43], [10.142, 9.183, 20.836], [10.243, 5.31, 16.939], [6.644, 2.463, 22.227], [4.998, 2.521, 18.877], [6.613, 1.158, 18.533], [6.455, 7.606, 16.401], [8.687, 4.003, 17.359], [6.639, 6.462, 20.628], [2.919, 2.852, 17.51], [1.395, 5.046, 21.111], [3.142, 3.929, 20.83], [8.393, 8.851, 22.651], [1.393, 3.608, 22.646], [8.283, 10.477, 19.05], [10.142, 7.707, 22.219], [4.931, 0.01, 19.098], [1.524, 7.842, 18.321], [8.498, 7.701, 18.048], [4.48, 6.512, 14.368], [8.401, 0.87, 16.433], [6.666, 6.58, 18.294], [4.893, 10.297, 21.127], [1.397, 0.377, 18.786], [10.145, 6.459, 20.632], [1.49, 4.01, 16.663], [8.394, 10.299, 21.129], [6.644, 3.933, 20.832], [8.394, 1.166, 22.604], [3.143, 2.461, 22.227], [1.393, 10.298, 21.128], [10.146, 3.929, 20.828], [8.396, 5.045, 21.108], [1.396, 1.164, 22.604], [4.891, 8.849, 22.647], [9.876, 1.106, 18.405], [4.894, 1.163, 22.603], [6.202, 2.292, 16.79], [4.887, 5.276, 18.975], [3.214, 5.304, 16.997], [1.866, 5.582, 14.911], [6.644, 9.187, 20.84], [8.396, 3.608, 22.642], [6.643, 1.215, 20.645], [6.642, 7.705, 22.218], [1.44, 0.299, 15.321], [8.257, 9.2, 16.62], [10.533, 2.801, 17.454], [4.892, 5.045, 21.11], [3.142, 9.184, 20.836], [8.506, 5.374, 18.97], [10.144, 1.21, 20.646], [6.714, 4.942, 17.196], [8.391, 6.41, 22.582], [3.386, 10.337, 17.144], [3.349, 1.239, 18.613], [1.38, 5.293, 18.983], [6.584, 1.275, 14.498], [4.892, 3.606, 22.643], [10.258, 6.639, 18.473], [4.847, 8.993, 16.71], [3.089, 6.515, 18.57], [5.248, 9.469, 14.689], [5.827, 5.389, 12.019], [10.853, 7.754, 16.006], [3.637, 5.1, 14.417], [8.484, 8.436, 14.818], [9.32, 8.043, 12.584], [1.82, 2.925, 15.036], [10.09, 9.861, 17.312], [8.268, 2.516, 18.63], [1.536, 7.343, 14.918], [6.527, 7.633, 14.13], [2.831, 8.246, 15.727]]}, "run_times": ["melt and quench of 2 cells with the learned potential PET-MAD, 64 runs (156 atoms): 1,928 to 7,287 s each on 4 vCPUs (AMD EPYC, Intel Xeon).", "r²SCAN relaxation, 128 runs (156 atoms): 80 to 894 s each on 16 vCPUs (AMD EPYC, Intel Xeon).", "HSE06 single point, 4 runs (156 atoms): 507 to 569 s each on 16 vCPUs (AMD EPYC)."]}